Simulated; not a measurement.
{"formula": "Sc5TaC4", "space_group": "C2/m", "property": "surface energy and work function", "of": {"face": "(0 0 1)", "termination": "half a plane of Sc, with Sc at 1.19 Å and C at 1.65 Å beneath it as cut"}, "method": {"name": "r²SCAN on a slab", "program": "dft", "known_error": "In our r²SCAN tests, work functions were 0.2 eV too low on average and up to 0.7 (37 faces of 16 crystals), and five elements' mean surface energies within 21% of measurement; compounds' are untested."}, "notes": ["The surface stress is rough: in our test on one face of a metal, it went from 0.8 to 1.9 N/m with the mesh and the thickness.", "The cut leaves half of one plane on each side, and a face that ends in a whole plane can have very different values.", "The cut breaks 34.4 Sc–Sc (3.26 to 3.51 Å), 8.6 Sc–C (2.35 Å) and 4.3 Sc–Ta (3.28 Å) bonds per nm², for the two new faces together.", "The slab is bare and stoichiometric. A learned potential (PET-OMat) chose its cut and starting positions, from which r²SCAN relaxed it. A reconstruction may have been missed, and no other thickness was tried.", "The values leave out spin–orbit coupling."], "values": {"surface_energy_J_per_m2": 1.65, "work_function_eV": 3.42, "tensile_surface_stress_averaged_over_directions_N_per_m": -0.5, "outer_atoms_move_out_from_slab_middle_A": {"Sc": -0.2}}, "structure": {"cell": {"a": 14.25, "b": 3.26, "c": 6.569, "beta": 103.22}, "sites": [["Sc", "2a", 0, 0, 0], ["Sc", "4i", 0.3334, 0, 0.6486], ["Sc", "4i", 0.3396, 0, 0.1857], ["Ta", "2c", 0, 0, 0.5], ["C", "4i", 0.1629, 0, 0.5848], ["C", "4i", 0.4994, 0, 0.7421]], "relaxed_in": "r²SCAN", "starting_structure": "a calculated one from the Alexandria database", "slab": {"atoms": 40, "thickness_A": 12.8, "surface_cell": {"a": 3.26, "b": 14.25, "gamma": 90.0}}}, "ground_state": {"method": "r²SCAN", "program": "dft", "energy_above_hull_meV_per_atom": 0, "magnetic_order": "none"}, "notes_on_the_results": {"notes": ["Another cut of this face gives 1.69 J/m², as the mean of its two sides."]}, "run_times": {"this_property": ["The learned potential PET-OMat, first guess at the structure, which DFT may not use (10 atoms): 10 s on 4 vCPUs (AMD EPYC).", "The learned potential PET-OMat, screening and relaxations of candidate slabs, 3 runs (at most 112 atoms): from 54 s (1 face) to 3.8 min (17 faces) on 16 vCPUs (Intel Xeon), summing to 5.8 min.", "r²SCAN relaxation in a fixed cell, 5 runs (cell with vacuum): from 18 s (20 atoms, 72 k-points, 4 steps) to 1.9 min (60 atoms, 30 k-points, 6 steps) on 16 vCPUs, summing to 5.7 min.", "r²SCAN single point, 8 runs: from 19 s (20 atoms, 153 k-points, cell with vacuum) to 1.9 min (60 atoms, 63 k-points, cell with vacuum) on 16 vCPUs, summing to 6.8 min.", "r²SCAN single point, 2 runs (10 atoms): 3 s (1,530 k-points) and 3 s (1,547 k-points) on one H100 GPU.", "Together these used 4.9 vCPU-hours and 7 s of an H100.", "These runs were for 5 cuts of its faces together."]}}